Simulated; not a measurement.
{"subject": "A step of wet etching: the Ge–Ge bond of GeH₂(GeH₃)–GeH₃, attacked in water by F⁻, with 2 further water molecules", "context": "The cluster is a free molecule that stands for one site of germanium, with no lattice to hold it. The etchant is met in ammonium fluoride and buffered HF. Clusters and etchants are crossed systematically, so this needn't be a workable etch, and one step's rate isn't a film's etch rate.", "cluster_smiles": "[GeH3][GeH2:1][GeH3:2]", "etchant_smiles": "[F-:3]", "numbered_atoms": "1 is the centre, 2 leaves it, and 3 or an atom like it attacks. Protons on N, O, S and halogens are free to move, so the names are of the starting forms.", "total_charge": -1, "method": {"search": "A learned potential (OrbMol-v2), with a correction for the solvent that we fitted to DFT, searched at random for the complexes, intermediates and saddles, with protons passing directly or by way of the other molecules. It kept only paths on which the named etchant breaks the named bond, though a water may bind the centre too, and which leave the cluster's other bonds whole. So an attack by another of the molecules, on another bond or on a capping group may be faster. Most of that search ran on a quicker network that we taught to copy the potential, which then refined the lowest. All structures are closed shells, so no path by way of radicals, or of the solid's own electrons and holes, was searched.", "structures_and_vibrations": "B3LYP-D4 in PySCF, in a C-PCM continuum of water with SMD's radii (but at least 2 Å for metals), then converged the lowest candidates, followed each saddle downhill to both its ends by relaxations in short steps, and gave the vibrations, by differences of its forces. Its basis is def2-SVP on H to F, and def2-TZVP on heavier atoms without the main groups' f functions, with diffuse functions on N, chalcogens and halogens. Every structure, vibration and energy here is from DFT or beyond. ", "energies": "Final energies are single points by PySCF, in the def2-TZVPD basis with density fitting, in SMD's continuum of water at 25 °C, with SMD18's radii for Br and I and at least 2 Å for each metal. Elements past Kr have def2's scalar-relativistic core potentials, and there is no other relativity, no spin–orbit coupling and no counterpoise correction. The second continuum is C-PCM, with 1.2 times the van der Waals radii (1.32 Å for H, and at least 2.4 Å for metals) and no surface tensions. The values in a vacuum are on the same structures. There most ions with two or more negative charges don't bind their last electrons, which only the basis holds in. CCSD(T) is a composite estimate of its basis limit in a vacuum, with ωB97M-V's solvation energy added: Hartree–Fock in quadruple zeta, MP2's correlation extrapolated from triple and quadruple zeta (both by PySCF), and Psi4's DLPNO-CCSD(T) less its local MP2 in triple zeta, with its normal cut-offs, but for a tight one on pairs and looser ones on triples. The bases are jun-cc-pV(n+d)Z for H, B to F and Al to Cl, cc-pwCVnZ for the d block, and aug-cc-pwCVnZ less its highest diffuse shell for the heavier p block, with core potentials from Cu on. The d block's outer cores and the heavier p block's d shells are correlated, and other cores are frozen. On 14 small reactions of ours, the local approximation was 0.014 eV (0.6% of their mean size) from canonical CCSD(T) on average, and at most 0.04 eV (3%), and bound every complex a little too weakly.", "charges_and_bond_orders": "Charges, Wiberg's bond orders (both in intrinsic atomic orbitals) and frontier levels are ωB97M-V's in SMD. Atoms are numbered by their lines in that point's own structure, and angles are in degrees.", "free_energies": "A free energy adds to each method's energy the zero-point and thermal terms of a rigid rotor and harmonic oscillator, with Grimme's free-rotor entropy for soft modes, at 1 mol/L. Each state is the lowest arrangement that was found for it, with no symmetry number or entropy of conformers, so values are for one bond. Changes of conformer and of hydrogen bonds, the moves of protons away from an intermediate's centre or within the reactants' and products' complexes, and a metal's uptake of water are all taken to be fast.", "barriers_and_rates": "The barrier is the largest rise in free energy along the path, from the separate reactants, their complex, or any intermediate that is reached before that rise's top. B3LYP-D4, with estimated thermal terms, judges which minima off the path are so reached. But where such a minimum seemed deep enough to raise the barrier, and its way in lay within about 30 kJ/mol of that top, ωB97M-V at 25 °C settles it for all methods. Every method's barrier is along the path that is lowest by ωB97M-V, which needn't be its own lowest. Rates are Eyring's, with no tunnelling or recrossing. The continuum is that of pure water at 25 °C at every temperature, which is a rough stand-in for a hot or concentrated bath, and its own entropy is counted in the energy. Bringing molecules together costs a gas's entropy here, so a barrier from the separate reactants probably grows too fast with temperature, by roughly 15 kJ/mol in 100 K, and these rates give no reliable activation energy."}, "known_errors": "These calculations missed their check against measurements, in every method. On 31 measured rates of molecules in water, ωB97M-V's barriers are 13 kJ/mol (17%) off on average, which is over a hundredfold in rate. It orders 49 of 53 clearly different pairs of molecules' rates rightly, but its differences are about as far off as the measured ones are large. Against 19 etch rates of Si, Ge and their compounds, each taken as one site's barrier, it's 27 kJ/mol (30%) off, and orders only 16 of 21 clear pairs rightly, so it doesn't predict selectivities. Its 22 activation energies are 30 kJ/mol (51%) too low on average. No molecule tested an oxidation, fluoride's attack on Si, or any bond of Si or Ge but Si–O, and nothing tested HfO₂, ZrO₂, a low-k film or any III–V compound but AlN. For bonds of Ge, ωB97M-V rightly makes SiGe slower than Si in TMAH, but with a barrier 40 kJ/mol (46%) too high. That of Ge in H₂O₂ is 57 (83%) too high, which wrongly makes it slower than Si there, though it really etches far faster. In our own tests, three new searches in place of the one, with an earlier and less thorough way of following them up, moved 102 barriers by 4 kJ/mol (6%) on average, 13 of them by over 10, and by at most 26. Converging and vibrating the structures again in a triple-zeta basis on every atom moved 21 smaller cases' barriers by 1.2 kJ/mol (1.4%) on average, and by at most 4. The forces leave out the grid's response. Adding it, on a finer grid, moved 34 structures' free energies by 0.3 kJ/mol on average (0.4% of a typical barrier), and by at most 3.", "separate_reactants": {"about": "The zero of every level is the cluster alone at 1 mol/L, and the etchant together with its waters at 1 mol/L, each in the continuum.", "cluster": {"centre": "Ge2", "centre's_charge": 0.15, "centre's_neighbours": [{"atoms": "Ge2–Ge3", "group": "GeH₃, which leaves", "length_ang": 2.437, "bond_order": 0.99, "charge": 0.28}, {"atoms": "Ge2–Ge1", "group": "GeH₃", "length_ang": 2.437, "bond_order": 0.99, "charge": 0.28, "angle_from_the_leaving_atom": 111}, {"atoms": "Ge2–H7", "group": "H", "length_ang": 1.546, "bond_order": 0.97, "charge": -0.08, "angle_from_the_leaving_atom": 110}, {"atoms": "Ge2–H8", "group": "H", "length_ang": 1.546, "bond_order": 0.97, "charge": -0.08, "angle_from_the_leaving_atom": 110}], "highest_filled_eV": -9.348, "lowest_empty_eV": 1.337}, "etchant_with_its_waters": {"molecules": "F⁻ + 2 H₂O", "highest_filled_eV": -10.877, "imaginary_modes_counted_as_real_per_cm": ["32i"]}}, "mechanism": "direct: no adduct of the new group was found to lie on the path", "lowest_path_found": [{"point": "the reactants' complex", "molecules": "Ge₃H₈ + F⁻ + 2 H₂O", "free_energy_at_25_C_kJ_per_mol": {"ωB97M-V": 33.3, "PBE0-D3(BJ)": 33.4, "r²SCAN-D4": 32.8, "LC-ωPBE-D3(BJ)": 33.6, "ωB97M-V in C-PCM": 42.8}, "energy_without_thermal_terms_by_ωB97M-V_kJ_per_mol": -19.2, "centre": "Ge2", "centre's_charge": 0.14, "centre's_neighbours": [{"atoms": "Ge2–Ge3", "group": "GeH₃, which leaves", "length_ang": 2.436, "bond_order": 1.0, "charge": 0.27}, {"atoms": "Ge2–Ge1", "group": "GeH₃", "length_ang": 2.435, "bond_order": 0.99, "charge": 0.27, "angle_from_the_leaving_atom": 113}, {"atoms": "Ge2–H10", "group": "H", "length_ang": 1.547, "bond_order": 0.97, "charge": -0.08, "angle_from_the_leaving_atom": 108}, {"atoms": "Ge2–H11", "group": "H", "length_ang": 1.545, "bond_order": 0.97, "charge": -0.08, "angle_from_the_leaving_atom": 110}]}, {"point": "held point 1", "what": "No lower saddle was found for this part, in which Ge2–F4 forms and Ge2–Ge3 breaks. In its place this is the structure relaxed with Ge2–Ge3 held apart, from which DFT falls to the bonded side when it's let go.", "force_left_on_that_bond_eV_per_ang": 0.14, "free_energy_at_25_C_kJ_per_mol": {"ωB97M-V": 119.3, "PBE0-D3(BJ)": 128.7, "r²SCAN-D4": 123.8, "LC-ωPBE-D3(BJ)": 141.1, "ωB97M-V in C-PCM": 118.3}, "energy_without_thermal_terms_by_ωB97M-V_kJ_per_mol": 77.9, "note": "By ωB97M-V, with the thermal terms, it lies under a neighbouring minimum, and so is no barrier from that side.", "centre": "Ge2", "centre's_charge": 0.73, "centre's_neighbours": [{"atoms": "Ge2–Ge3", "group": "GeH₃, which leaves", "length_ang": 3.995, "bond_order": 0.05, "charge": -0.41}, {"atoms": "Ge2–Ge1", "group": "GeH₃", "length_ang": 2.438, "bond_order": 0.97, "charge": 0.26, "angle_from_the_leaving_atom": 71}, {"atoms": "Ge2–F4", "group": "F", "length_ang": 1.829, "bond_order": 0.57, "charge": -0.62, "hydrogen_bonds_accepted": 0, "angle_from_the_leaving_atom": 172}, {"atoms": "Ge2–H10", "group": "H", "length_ang": 1.537, "bond_order": 0.94, "charge": -0.09, "angle_from_the_leaving_atom": 86}, {"atoms": "Ge2–H11", "group": "H", "length_ang": 1.539, "bond_order": 0.94, "charge": -0.09, "angle_from_the_leaving_atom": 75}], "other_imaginary_modes_counted_as_real_per_cm": ["29i"]}, {"point": "intermediate 1", "what": "an intermediate with the bond broken and a new group on the centre", "molecules": "Ge₂H₅F + GeH₃⁻ + 2 H₂O", "free_energy_at_25_C_kJ_per_mol": {"ωB97M-V": 120.8, "PBE0-D3(BJ)": 128.8, "r²SCAN-D4": 120.4, "LC-ωPBE-D3(BJ)": 147.7, "ωB97M-V in C-PCM": 123.5}, "energy_without_thermal_terms_by_ωB97M-V_kJ_per_mol": 69.3, "centre": "Ge2", "centre's_charge": 0.63, "centre's_neighbours": [{"atoms": "Ge2–Ge3", "group": "GeH₃, which leaves", "length_ang": 3.528, "bond_order": 0.12, "charge": -0.3}, {"atoms": "Ge2–Ge1", "group": "GeH₃", "length_ang": 2.432, "bond_order": 0.97, "charge": 0.27, "angle_from_the_leaving_atom": 84}, {"atoms": "Ge2–F4", "group": "F", "length_ang": 1.925, "bond_order": 0.43, "charge": -0.64, "hydrogen_bonds_accepted": 1, "angle_from_the_leaving_atom": 164}, {"atoms": "Ge2–H10", "group": "H", "length_ang": 1.532, "bond_order": 0.94, "charge": -0.09, "angle_from_the_leaving_atom": 72}, {"atoms": "Ge2–H11", "group": "H", "length_ang": 1.537, "bond_order": 0.94, "charge": -0.08, "angle_from_the_leaving_atom": 97}]}, {"point": "held point 2", "what": "No lower saddle was found for this part, in which Ge2–O5 forms. In its place this is the structure relaxed with Ge2–O5 held apart, from which DFT falls to the bonded side when it's let go.", "force_left_on_that_bond_eV_per_ang": 0.06, "free_energy_at_25_C_kJ_per_mol": {"ωB97M-V": 124.3, "PBE0-D3(BJ)": 135.2, "r²SCAN-D4": 130.5, "LC-ωPBE-D3(BJ)": 146.9, "ωB97M-V in C-PCM": 132.1}, "energy_without_thermal_terms_by_ωB97M-V_kJ_per_mol": 80.5, "centre": "Ge2", "centre's_charge": 0.73, "centre's_neighbours": [{"atoms": "Ge2–Ge3", "group": "GeH₃, which leaves", "length_ang": 4.253, "bond_order": 0, "charge": -0.42}, {"atoms": "Ge2–Ge1", "group": "GeH₃", "length_ang": 2.437, "bond_order": 0.97, "charge": 0.26, "angle_from_the_leaving_atom": 67}, {"atoms": "Ge2–F4", "group": "F", "length_ang": 1.84, "bond_order": 0.55, "charge": -0.59, "hydrogen_bonds_accepted": 1, "angle_from_the_leaving_atom": 135}, {"atoms": "Ge2–O5", "group": "OH₂", "length_ang": 3.458, "bond_order": 0, "charge": -0.83, "hydrogen_bonds_accepted": 0, "angle_from_the_leaving_atom": 51}, {"atoms": "Ge2–H10", "group": "H", "length_ang": 1.535, "bond_order": 0.94, "charge": -0.09, "angle_from_the_leaving_atom": 55}, {"atoms": "Ge2–H11", "group": "H", "length_ang": 1.538, "bond_order": 0.94, "charge": -0.09, "angle_from_the_leaving_atom": 123}]}, {"point": "intermediate 2", "what": "an intermediate with the bond broken and a new group on the centre", "molecules": "Ge₂H₇OF + GeH₃⁻ + H₂O", "free_energy_at_25_C_kJ_per_mol": {"ωB97M-V": 118.4, "PBE0-D3(BJ)": 129.4, "r²SCAN-D4": 121.5, "LC-ωPBE-D3(BJ)": 142.4, "ωB97M-V in C-PCM": 115.2}, "energy_without_thermal_terms_by_ωB97M-V_kJ_per_mol": 72.3, "centre": "Ge2", "centre's_charge": 0.71, "centre's_neighbours": [{"atoms": "Ge2–Ge3", "group": "GeH₃, which leaves", "length_ang": 4.547, "bond_order": 0, "charge": -0.4}, {"atoms": "Ge2–Ge1", "group": "GeH₃", "length_ang": 2.434, "bond_order": 0.97, "charge": 0.27, "angle_from_the_leaving_atom": 64}, {"atoms": "Ge2–F4", "group": "F", "length_ang": 1.906, "bond_order": 0.45, "charge": -0.63, "hydrogen_bonds_accepted": 1, "angle_from_the_leaving_atom": 137}, {"atoms": "Ge2–O5", "group": "OH₂", "length_ang": 2.412, "bond_order": 0.21, "charge": -0.74, "hydrogen_bonds_accepted": 0, "angle_from_the_leaving_atom": 46}, {"atoms": "Ge2–H10", "group": "H", "length_ang": 1.532, "bond_order": 0.94, "charge": -0.09, "angle_from_the_leaving_atom": 67}, {"atoms": "Ge2–H11", "group": "H", "length_ang": 1.534, "bond_order": 0.94, "charge": -0.1, "angle_from_the_leaving_atom": 127}]}, {"point": "saddle 1", "what": "Between the two ends of its descents, H16 moves from O5 to Ge3.", "unstable_mode_per_cm": "1401i", "that_mode_mostly_changes": ["O5–H16", "Ge3–H16"], "free_energy_at_25_C_kJ_per_mol": {"ωB97M-V": 141.9, "PBE0-D3(BJ)": 146.1, "r²SCAN-D4": 130.1, "LC-ωPBE-D3(BJ)": 155.8, "ωB97M-V in C-PCM": 135.5}, "energy_without_thermal_terms_by_ωB97M-V_kJ_per_mol": 101.6, "centre": "Ge2", "centre's_charge": 0.71, "centre's_neighbours": [{"atoms": "Ge2–Ge3", "group": "GeH₄, which leaves", "length_ang": 4.236, "bond_order": 0, "charge": -0.1}, {"atoms": "Ge2–Ge1", "group": "GeH₃", "length_ang": 2.433, "bond_order": 0.97, "charge": 0.24, "angle_from_the_leaving_atom": 70}, {"atoms": "Ge2–F4", "group": "F", "length_ang": 2.031, "bond_order": 0.33, "charge": -0.68, "hydrogen_bonds_accepted": 1, "angle_from_the_leaving_atom": 137}, {"atoms": "Ge2–O5", "group": "OH", "length_ang": 2.083, "bond_order": 0.41, "charge": -0.81, "hydrogen_bonds_accepted": 1, "angle_from_the_leaving_atom": 44}, {"atoms": "Ge2–H10", "group": "H", "length_ang": 1.534, "bond_order": 0.94, "charge": -0.11, "angle_from_the_leaving_atom": 71}, {"atoms": "Ge2–H11", "group": "H", "length_ang": 1.535, "bond_order": 0.94, "charge": -0.1, "angle_from_the_leaving_atom": 134}], "other_changing_bonds": [{"atoms": "Ge3–H16", "length_ang": 1.822, "bond_order": 0.58}, {"atoms": "O5–H16", "length_ang": 1.283, "bond_order": 0.36}]}, {"point": "the products' complex", "molecules": "Ge₂H₆OF⁻ + GeH₄ + H₂O", "free_energy_at_25_C_kJ_per_mol": {"ωB97M-V": 54.7, "PBE0-D3(BJ)": 73.2, "r²SCAN-D4": 60.3, "LC-ωPBE-D3(BJ)": 62.6, "ωB97M-V in C-PCM": 59.9}, "energy_without_thermal_terms_by_ωB97M-V_kJ_per_mol": 11.4, "centre": "Ge2", "centre's_charge": 0.71, "centre's_neighbours": [{"atoms": "Ge2–Ge3", "group": "GeH₄, which leaves", "length_ang": 4.273, "bond_order": 0, "charge": 0.39}, {"atoms": "Ge2–Ge1", "group": "GeH₃", "length_ang": 2.428, "bond_order": 0.96, "charge": 0.23}, {"atoms": "Ge2–F4", "group": "F", "length_ang": 2.282, "bond_order": 0.2, "charge": -0.73, "hydrogen_bonds_accepted": 1}, {"atoms": "Ge2–O5", "group": "OH", "length_ang": 1.913, "bond_order": 0.59, "charge": -0.96, "hydrogen_bonds_accepted": 0}, {"atoms": "Ge2–H10", "group": "H", "length_ang": 1.54, "bond_order": 0.92, "charge": -0.12}, {"atoms": "Ge2–H11", "group": "H", "length_ang": 1.537, "bond_order": 0.94, "charge": -0.11}]}], "barrier": {"at_25_C_kJ_per_mol": {"ωB97M-V": 141.9, "PBE0-D3(BJ)": 146.1, "r²SCAN-D4": 130.5, "LC-ωPBE-D3(BJ)": 155.8, "ωB97M-V in C-PCM": 135.5}, "range_over_the_methods_kJ_per_mol": 25.3, "that_range_as_percent_of_ωB97M-V's_barrier": 18, "by_ωB97M-V_it_runs": "from the separate reactants to saddle 1", "its_parts_by_ωB97M-V_kJ_per_mol": {"energy_in_a_vacuum": 7.8, "the_continuum": 93.9, "zero_point_energy": -8.7, "thermal_enthalpy": 0.9, "minus_T_times_entropy": 48.1}, "the_same_rise_by_the_structures'_B3LYP-D4_kJ_per_mol": 152.0}, "rates": [{"celsius": 25, "barrier_by_ωB97M-V_kJ_per_mol": 141.9, "log10_of_the_rate_per_second_with_1_mol_per_L_of_etchant": {"ωB97M-V": -12.1, "PBE0-D3(BJ)": -12.8, "r²SCAN-D4": -10.1, "LC-ωPBE-D3(BJ)": -14.5, "ωB97M-V in C-PCM": -10.9}, "log10_of_the_dilute_rate_constant_from_the_separate_reactants_by_ωB97M-V_L_per_mol_s": -12.1}, {"celsius": 80, "barrier_by_ωB97M-V_kJ_per_mol": 150.8, "log10_of_the_rate_per_second_with_1_mol_per_L_of_etchant": {"ωB97M-V": -9.4, "PBE0-D3(BJ)": -10.1, "r²SCAN-D4": -7.7, "LC-ωPBE-D3(BJ)": -11.5, "ωB97M-V in C-PCM": -8.5}}], "another_path": {"mechanism": "direct: no adduct of the new group was found to lie on the path", "points": ["the reactants' complex", "held point 1", "intermediate 1", {"point": "saddle 2", "what": "Between the two ends of its descents, Ge2–O5 forms and H15 moves from O5 to Ge3.", "unstable_mode_per_cm": "1408i", "that_mode_mostly_changes": ["O5–H15", "Ge3–H15"], "free_energy_at_25_C_kJ_per_mol": {"ωB97M-V": 143.9, "PBE0-D3(BJ)": 147.8, "r²SCAN-D4": 132.6, "LC-ωPBE-D3(BJ)": 157.5, "ωB97M-V in C-PCM": 133.5}, "energy_without_thermal_terms_by_ωB97M-V_kJ_per_mol": 106.8, "centre": "Ge2", "centre's_charge": 0.72, "centre's_neighbours": [{"atoms": "Ge2–Ge3", "group": "GeH₄, which leaves", "length_ang": 4.277, "bond_order": 0, "charge": -0.09}, {"atoms": "Ge2–Ge1", "group": "GeH₃", "length_ang": 2.431, "bond_order": 0.97, "charge": 0.24, "angle_from_the_leaving_atom": 70}, {"atoms": "Ge2–F4", "group": "F", "length_ang": 1.951, "bond_order": 0.4, "charge": -0.71, "hydrogen_bonds_accepted": 0, "angle_from_the_leaving_atom": 137}, {"atoms": "Ge2–O5", "group": "OH", "length_ang": 2.175, "bond_order": 0.34, "charge": -0.78, "hydrogen_bonds_accepted": 2, "angle_from_the_leaving_atom": 44}, {"atoms": "Ge2–H10", "group": "H", "length_ang": 1.537, "bond_order": 0.93, "charge": -0.11, "angle_from_the_leaving_atom": 69}, {"atoms": "Ge2–H11", "group": "H", "length_ang": 1.536, "bond_order": 0.93, "charge": -0.11, "angle_from_the_leaving_atom": 131}], "other_changing_bonds": [{"atoms": "Ge3–H15", "length_ang": 1.816, "bond_order": 0.59}, {"atoms": "O5–H15", "length_ang": 1.286, "bond_order": 0.36}], "other_imaginary_modes_counted_as_real_per_cm": ["14i"]}, "the products' complex"], "barrier_at_25_C_kJ_per_mol": {"ωB97M-V": 143.9, "PBE0-D3(BJ)": 147.8, "r²SCAN-D4": 132.6, "LC-ωPBE-D3(BJ)": 157.5, "ωB97M-V in C-PCM": 133.5}}, "net_reaction": {"about": "That bond's reaction with the neutral reagent, between separate molecules in the continuum with no explicit water, each at 1 mol/L but for water, which is pure. Against eight measured equilibria, ωB97M-V's net reactions are 28 kJ/mol (109%) too favourable for the four in which HF replaces a borate's OH, and 6 (47%) off on average for the rest. Against the NBS tables (Wagman et al., J. Phys. Chem. Ref. Data 11, Suppl. 2, 1982), ωB97M-V in SMD hydrates a lone HF 14 kJ/mol (43%) too weakly, and a water 4 kJ/mol (16%) too strongly, which by itself makes the side with HF too high.", "smiles": "F + [GeH3][GeH2][GeH3] >> [F][GeH2][GeH3] + [GeH4]", "free_energy_at_25_C_kJ_per_mol": {"ωB97M-V": -25.9, "PBE0-D3(BJ)": -11.1, "r²SCAN-D4": -23.6, "LC-ωPBE-D3(BJ)": -20.6, "CCSD(T)": -14.6, "ωB97M-V in C-PCM": -20.6}, "energy_without_thermal_terms_by_ωB97M-V_kJ_per_mol": -13.9}, "starts_in_the_search": 9688, "series": ["Ge–GeH₃, with H or GeH₃ on the centre, in which what changes is the number of GeH₃ groups on the centre", "Ge(GeH₃)–GeH₃, with H or OH on the centre, in which what changes is the number of OH groups on the centre", "Ge(GeH₃)–GeH₃, with H or F on the centre, in which what changes is the number of F groups on the centre", "MH₂ with two M′H₃ groups, one of which leaves, in which what changes is the elements M and M′", "GeH₂(GeH₃)–GeH₃ with each etchant"], "structures_ang": {"the separate cluster": ["Ge 0.078 -1.775 1.013", "Ge -0.942 0.286 0.205", "Ge 0.616 1.564 -1.163", "H 1.325 -1.458 1.865", "H -0.905 -2.591 1.881", "H 0.518 -2.656 -0.175", "H -2.202 -0.053 -0.624", "H -1.400 1.145 1.406", "H -0.028 2.865 -1.689", "H 1.074 0.728 -2.376", "H 1.867 1.945 -0.344"], "the reactants' complex": ["Ge -1.757 -1.293 -0.514", "Ge -0.189 -1.471 1.341", "Ge 1.998 -0.528 0.829", "F -0.390 2.660 -1.250", "O 0.827 0.879 -2.608", "O -0.812 2.388 1.249", "H -1.057 -1.670 -1.839", "H -2.306 0.139 -0.653", "H -2.951 -2.253 -0.320", "H -0.006 -2.967 1.692", "H -0.777 -0.783 2.593", "H 2.556 -1.141 -0.472", "H 2.996 -0.830 1.968", "H 1.921 1.001 0.654", "H 0.374 0.041 -2.436", "H 0.328 1.563 -2.060", "H -0.123 1.785 1.564", "H -0.633 2.483 0.261"], "held point 1": ["Ge 0.883 0.002 1.837", "Ge 0.564 -1.878 0.316", "Ge -2.611 0.538 0.104", "F 1.962 -3.005 0.661", "O 2.681 0.736 -1.640", "O -0.030 1.173 -2.073", "H -0.334 0.121 2.771", "H 2.141 -0.283 2.685", "H 1.078 1.313 1.063", "H 0.736 -1.618 -1.189", "H -0.650 -2.778 0.605", "H -4.000 0.789 -0.653", "H -3.203 -0.554 1.110", "H -2.784 1.761 1.121", "H 2.770 -0.189 -1.366", "H 1.710 0.865 -1.748", "H -0.204 2.118 -2.202", "H -0.708 0.890 -1.403"], "intermediate 1": ["Ge 1.351 0.594 -0.966", "Ge 0.248 0.921 1.176", "Ge 1.466 -2.314 1.887", "F -0.851 2.409 0.644", "O -2.305 1.190 -1.299", "O -2.002 -1.554 -0.709", "H 0.861 -0.693 -1.646", "H 2.873 0.505 -0.745", "H 1.049 1.800 -1.885", "H -0.933 0.070 1.652", "H 1.008 1.659 2.290", "H 2.530 -2.302 0.680", "H 1.380 -0.671 1.876", "H 0.219 -2.436 0.876", "H -1.827 1.730 -0.629", "H -1.188 -1.693 -0.195", "H -2.039 -0.585 -0.877", "H -1.841 1.369 -2.131"], "held point 2": ["Ge 0.975 0.113 1.033", "Ge 0.635 -1.072 -1.069", "Ge -2.228 2.005 -0.418", "F 0.749 -2.851 -0.615", "O 0.677 2.190 -2.216", "O 0.726 -3.537 2.077", "H -0.342 0.194 1.819", "H 2.017 -0.678 1.850", "H 1.516 1.523 0.747", "H -0.756 -1.013 -1.717", "H 1.763 -0.951 -2.107", "H -2.261 2.585 1.076", "H -2.913 0.612 -0.020", "H -3.610 2.702 -0.845", "H -0.175 2.134 -1.705", "H 1.359 2.117 -1.530", "H 0.737 -3.303 1.128", "H 1.130 -2.770 2.511"], "intermediate 2": ["Ge 0.889 0.147 0.954", "Ge 0.347 -0.777 -1.232", "Ge -3.038 1.357 0.927", "F 1.302 -2.417 -1.062", "O -0.949 1.209 -1.672", "O 3.915 -2.239 -0.362", "H 0.950 1.683 0.890", "H -0.172 -0.278 1.984", "H 2.263 -0.393 1.404", "H -1.019 -1.427 -1.479", "H 1.095 -0.283 -2.476", "H -2.521 2.065 2.266", "H -3.404 -0.024 1.648", "H -4.521 1.955 1.028", "H -0.396 2.005 -1.619", "H -1.618 1.315 -0.926", "H 2.971 -2.318 -0.622", "H 3.906 -1.580 0.348"], "saddle 1": ["Ge 1.338 0.328 0.934", "Ge 0.871 -0.691 -1.226", "Ge -2.340 1.821 -0.078", "F 1.681 -2.439 -0.582", "O -0.048 1.007 -2.006", "O 0.569 -3.275 1.670", "H 1.427 1.864 0.820", "H 0.214 -0.016 1.936", "H 2.668 -0.200 1.513", "H -0.446 -1.435 -1.479", "H 1.912 -0.651 -2.354", "H -2.013 2.898 1.023", "H -2.915 0.667 0.826", "H -3.680 2.414 -0.658", "H 0.557 1.768 -2.009", "H -1.003 1.372 -1.231", "H 0.990 -2.966 0.829", "H 0.219 -2.466 2.072"], "the products' complex": ["Ge 1.743 0.701 0.619", "Ge 1.146 -0.632 -1.321", "Ge -2.317 1.255 0.324", "F 1.453 -2.300 0.206", "O 0.960 0.708 -2.673", "O -0.640 -2.430 1.691", "H 0.768 0.461 1.789", "H 3.162 0.339 1.110", "H 1.732 2.216 0.305", "H -0.264 -1.248 -1.390", "H 2.251 -1.394 -2.069", "H -3.688 1.823 -0.087", "H -1.933 1.794 1.712", "H -2.399 -0.280 0.372", "H 0.297 1.362 -2.406", "H -1.256 1.677 -0.706", "H 0.176 -2.369 1.108", "H -1.191 -1.682 1.416"], "saddle 2": ["Ge 1.161 -1.503 0.579", "Ge 1.679 0.864 0.379", "Ge -1.589 -0.165 -2.182", "F 3.592 0.495 0.472", "O -0.449 1.310 0.295", "O -1.568 0.339 2.578", "H 1.914 -2.087 1.795", "H 1.655 -2.249 -0.679", "H -0.342 -1.793 0.754", "H 1.821 1.532 -0.997", "H 1.731 1.777 1.613", "H -2.316 0.642 -3.323", "H -2.648 -1.302 -1.926", "H -0.531 -0.959 -3.036", "H -0.954 0.735 -0.738", "H -0.597 2.259 0.150", "H -1.380 -0.609 2.519", "H -1.177 0.712 1.746"]}, "run_times": ["search by a learned potential (OrbMol-v2) plus a model of solvation, 2 runs (11 to 18 atoms): 83 to 876 s each on 16 vCPUs (AMD EPYC).", "convergence of saddles, with the descents to their ends, by B3LYP-D4 in C-PCM water, in PySCF, 5 runs (18 atoms): 318 to 737 s each on 8 vCPUs (AMD EPYC).", "relaxation of the lowest candidates by B3LYP-D4 in C-PCM water, in PySCF, 5 runs (18 atoms): 46 to 454 s each on 8 vCPUs (AMD EPYC, Intel Xeon).", "vibrations by B3LYP-D4 in C-PCM water, in PySCF, 8 runs (18 atoms): 254 to 436 s each on 16 vCPUs (AMD EPYC, Intel Xeon).", "def2-TZVPD single points in PySCF, in four functionals in SMD water, and in ωB97M-V also in C-PCM and a vacuum, 14 runs (2 to 18 atoms): 11 to 549 s each on 4 vCPUs (AMD EPYC, Intel Xeon).", "relaxation of the lowest candidates by B3LYP-D4 in C-PCM water, in PySCF, 5 runs (2 to 11 atoms): 12 to 65 s each on 4 vCPUs (AMD EPYC, Intel Xeon).", "vibrations by B3LYP-D4 in C-PCM water, in PySCF, 5 runs (2 to 11 atoms): 7 to 227 s each on 4 vCPUs (AMD EPYC).", "search by a learned potential (OrbMol-v2) plus a model of solvation, 4 runs (2 to 8 atoms): 11 to 398 s each on 4 vCPUs (AMD EPYC)."]}